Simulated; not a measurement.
{"formula": "AgScO2", "space_group": "R-3m", "property": "point defect", "of": {"defect": "Zr on Sc's site"}, "method": {"name": "r²SCAN supercell at one k-point, searched from several starting structures in PBEsol, relaxed in VASP, given its energies by single points in our DFT code, corrected for its size, and set against HSE06's band edges", "program": "VASP 6.6.1 for the supercells' structures, with our DFT code for their energies, our DFT code for the band edges and the permittivity, and pydefect 0.10.1 for the correction", "known_error": "Twenty donors' levels were 0.15 eV from measured ones on average, but the seven deeper than 0.1 eV were 0.4 off and the worst 1.4; formation energies were 0.5 eV off for Schottky and Frenkel pairs, nearly all in halides, and a like calculation of neutral oxygen vacancies was 0.8 eV off. All those tests but the oxygen vacancies' had VASP's energies for the supercells, and not our DFT code's. The cells weren't relaxed again in our DFT code, which would usually change the energies only slightly."}, "notes": ["Charges from +1 to −1 were calculated, in a supercell of 64 atoms whose images lie 9.7 Å apart. There, at one mean-value k-point, away from Γ, VASP relaxed ten defect structures with PBEsol, and then, with r²SCAN, the best at each charge that the defect held. A relaxation stops, often at its first step in the second functional, once it is predicted to gain under 4 meV more in the first or 8 meV in the second, and that gain is counted. One that runs out of steps may have up to 50 meV left. The size correction (after Kumagai and Oba) uses a static permittivity of 8.4 to 14.1 by axis.", "Where Zr has a partly filled d or f shell, its levels are less sure, since r²SCAN misplaces such a shell.", "Each charge's spin was chosen at a k-point that splits degenerate levels, and in PBEsol unless another came close there, so a higher one may be the true one. Only the nearest neighbours are listed, so longer bonds may be left out. HSE06 often makes so wide a gap too narrow, by a few tenths of an eV or, in the widest, by over 2 eV, so levels may lie further from one edge or both than is given, and one just inside the true gap may be missed. The edges' error also passes into the formation energies of charged states, and of those with a shallow or localised carrier.", "The remaining notes are on the crystal's structure and ground state.", "r²SCAN puts Cu's and Ag's filled d levels too high, so such a compound's gap is typically 0.8 to 1.5 eV too narrow, and can close."], "caution": "Some of these results are doubtful; see the notes after them.", "structure": {"cell": {"a": 3.204, "c": 18.604}, "sites": [["Ag", "3a", 0, 0, 0], ["Sc", "3b", 0, 0, 0.5], ["O", "6c", 0, 0, 0.1116]], "relaxed_in": "r²SCAN", "starting_structure": "a calculated one from the Materials Project"}, "values": {"host_band_gap_eV": 3.51, "stable_charges": [1, -1], "further_charges_may_be_stable": true, "transition_levels": [{"charges": "+1/-1", "above_valence_band_eV": 3.17, "below_conduction_band_eV": 0.34}], "formation_energy_with_fermi_level_at_valence_band_top_eV": {"+1": -0.73, "-1": 5.61}, "formation_energy_with_fermi_level_in_mid_gap_eV": 1.03, "growth_for_these_energies": {"chemical_potentials_from_elements_at_0_K_eV": {"Zr": -9.84, "Sc": -8.6}, "in_equilibrium_with": ["elemental Ag", "solid Sc₂O₃ from the Materials Project", "solid ZrO₂ from the Materials Project"]}}, "ground_state": {"method": "r²SCAN", "program": "our DFT code", "energy_above_hull_meV_per_atom": 0, "magnetic_order": "none"}, "notes_on_the_results": {"notes": ["Aligned by the mean electrostatic potential, HSE06's valence-band top lies 0.61 eV below r²SCAN's, and its conduction-band bottom 0.39 eV above r²SCAN's, whose gap is 2.51 eV with the supercell's settings. Unless it is said below, a deep level stays put while those edges move, so its depth changes by that edge's shift.", "The formation energies and levels are from single points in our DFT code with r²SCAN, at the same k-point, on the structures that VASP relaxed: the perfect cell's and the defect's at charges of +1 and −1. The elements' energies are our DFT code's too, as the chemical potentials are. The structures, the spins, the orbitals that decide which states count and the trapped electron's binding are VASP's. So are r²SCAN's own gap and band edges above.", "The level (+1/−1) is where those two charges cross, but the charge 0 may be stable between them, since the search for a trapped electron found only one that has at most a quarter of its orbital on any one atom, and whose depth this method can't give. Such a carrier can still be a small polaron that one atom shares with its neighbours. By r²SCAN or r²SCAN+rVV10, with the self-interaction taken out, most that we examined had over two thirds of their orbital on seven atoms. The charge of −1 may not be stable at all, since the state at a charge of 0 may lie lower.", "At a charge of +1, it has 6 O at 2.10 Å, where Sc had 6 O at 2.11 Å. At a charge of −1, it has 6 O at 2.06 to 2.22 Å, where Sc had 6 O at 2.11 Å, and lies 0.3 Å off the site.", "By these energies the crystal can't form from O₂ at 1000 K and 1 bar (−1.10 eV for O), so the growth that needs the least of that gas is taken, whether or not it is the best.", "These further numbers aren't settled. At a charge of 0 the search for a trapped electron found one that is bound by 0.30 eV, but only 21% of it lies on its leading atom. The distortion that traps the electron costs 0.48 eV, so that its light would peak at 2.73 eV.", "With the Fermi level less than 0.73 eV above the valence-band top its energy is below zero, so it would form until it had pushed the Fermi level back."]}, "run_times": {"this_property": ["Our DFT code, r²SCAN single point, 4 runs: from 5 s (4 atoms, 196 k-points) to 40 s (64 atoms, 1 k-point, charged cell) on 4 vCPUs, summing to 95 s.", "Our DFT code, HSE06 single point with band energies, 2 runs (4 atoms, 196 k-points): 13 s (bands at 1 k-point) and 21 s (bands at 2 k-points) on 16 vCPUs (AMD EPYC).", "Our DFT code, r²SCAN single point with band energies (4 atoms, 432 k-points, bands at 4 k-points): 6 s on 4 vCPUs (AMD EPYC).", "Our DFT code, r²SCAN DFPT Γ-point phonons, permittivity and Born charges with their ground state (4 atoms, 196 k-points, further k-points of its own for the field's response): 20 s on 4 vCPUs (AMD EPYC).", "pydefect, finite-size charge corrections, 13 runs: 3 to 4 s each on 4 vCPUs, summing to 46 s.", "Its runs, timed or not, include those on the perfect crystal, and any on an element, but not those behind its hull of competing phases."]}}